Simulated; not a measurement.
{"formula": "La3Rh2Al4", "space_group": "C2/m", "property": "plasma frequency and Fermi velocity", "method": {"name": "r²SCAN", "program": "The DFT code and BoltzTraP2 26.3.1", "known_error": "In our tests on 28 metals, its plasma frequencies missed the measured ones by 13% in the median and were mostly too high, most of all in the magnets Fe and FeSn, at 1.7 and 2.6 times the measured."}, "notes": ["BoltzTraP2 interpolated the bands from 757 irreducible k-points. The sums over the Fermi surface are at 300 K, without spin–orbit coupling. The plasma frequency is Drude's, unscreened. All electrons are taken to have one mean free path λ, which isn't calculated. Correlations that make electrons heavier are left out."], "structure": {"cell": {"a": 10.751, "b": 4.622, "c": 8.415, "beta": 99.95}, "sites": [["La", "2a", 0, 0, 0], ["La", "4i", 0.3948, 0, 0.2982], ["Rh", "4i", 0.3089, 0, 0.6242], ["Al", "4i", 0.1143, 0, 0.4148], ["Al", "4i", 0.2831, 0, 0.9103]], "relaxed_in": "r²SCAN", "starting_structure": "a calculated one from the Alexandria database"}, "values": {"plasma_frequency_eV": 2.47, "rms_fermi_velocity_1e5_m_per_s": 2.82, "resistivity_times_mean_free_path_1e-16_ohm_m2": 24.9, "lowest_plasma_frequency_eV": 2.18, "highest_plasma_frequency_eV": 2.77, "resistivity_times_mean_free_path_along_best_axis_1e-16_ohm_m2": 21.5, "resistivity_times_mean_free_path_along_worst_axis_1e-16_ohm_m2": 29.5}, "ground_state": {"method": "r²SCAN", "program": "dft", "energy_above_hull_meV_per_atom": 79, "magnetic_order": "none"}, "notes_on_the_results": {"notes": ["The plasma frequency is 2.77 eV at 14° from the normal to the bc plane, 2.42 at 14° from c and 2.18 along b, with a root mean square of 2.47. On their own k-mesh, these sums have 0.67 states per eV and atom at the Fermi level.", "The resistivity times λ is 21.5 × 10⁻¹⁶ Ω m² at 3° from [101], 25.0 at 17° from [10−1] and 29.5 along b, with a harmonic mean of 24.9."]}, "run_times": {"this_property": ["r²SCAN single point with band energies, 5 runs (9 atoms, 240 k-points): from 10 s (bands at 113 k-points) to 21 s (bands at 757 k-points) on 16 vCPUs (AMD EPYC), summing to 78 s.", "BoltzTraP2, band interpolation and Boltzmann transport, 3 runs (9 atoms): from 4 s (5 bands, 113 irreducible k-points) to 6 s (6 bands, 757 irreducible k-points) on 4 vCPUs (AMD EPYC), summing to 15 s.", "Together these used 22 vCPU-minutes."]}}